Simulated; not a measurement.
{"subject": "Diffusion of Nb along the coincidence interface of Cu(111) with Si-terminated 3C-SiC(111)", "series": ["Solutes and the host's own atoms diffusing along the coincidence interface of Cu(111) with Si-terminated 3C-SiC(111), in which the moving element changes", "Diffusion of Nb along interfaces of Cu (fcc), in which the liner or cap changes"], "method": "Plane-wave PAW r²SCAN, at a cutoff of 450 eV, with no spin–orbit coupling, zero-point energy, tunnelling or entropy. The periodic cell has 163 sites and one defect, 9.1 Å from its images. Its size is fixed, as are the atoms at its second interface, 14.4 Å away through the Cu and 10.3 Å on the other side. The perfect crystal's cell has 108 sites, and meshes that are about as dense. A learned potential proposed the defect's forms and the hops between them, some of several atoms at once, from 4.5 Å into the Cu, where heights are negative, to 1.0 Å beyond the interface. The guest wasn't tried on the sites of the SiC or inside that, where it may lie lower. An optimiser of ours then relaxed on r²SCAN's forces the forms that might be lowest, and the forms and saddles of the lowest routes, aiming at 0.03 eV/Å, on 6 k-points and with a Gaussian smearing of 0.25 eV. It passed by those of the host's hops that the potential, corrected by the case's DFT results, put about 0.3 eV or more under their route's top. Hops in which atoms pass from site to site in a ring round the cell were left out. Each relaxed hop was traced from end to end, in steps that move no atom by more than about 1 Å, so a short one may have no points but its ends and its top. No frequencies were calculated. Each energy is a single point on 34 k-points, with a search for lower electronic states, extrapolated from a smearing of 0.15 eV. There the program solves a few k-points and interpolates to the rest, and the search's trials take a coarser mesh. The other methods are such single points on r²SCAN's deciding structures, on 34 k-points, scaled to their own volume of Cu: PBEsol (390 eV, lengths × 0.9964) and RPBE (390 eV, lengths × 1.0269). Lengths, charges and moments are r²SCAN's. A route is a chain of hops that carries Nb on without end, at least partly along the named direction, and its migration barrier is its highest point over that defect's lowest form. A guest and its vacancy or extra atom travel together, within about half the cell's width, so routes on which they part are left out. Each activation energy counts from the lowest state in its own cell, so where the interface binds the mover it can have a higher one than the crystal and still carry more. An activation energy adds the cost of forming that defect from the lowest state of Nb in the same cell, with the host's atoms taken from or given to the perfect crystal.", "known_errors": "In random cases without a gap, a second search, twice as hard and on another potential, changed the easiest direction's value by 0.03 eV on average (2% of the mean value), and by over 0.1 eV in 4 of 32, and the other direction's by 0.02 eV on average (1% of the mean value), and by over 0.1 eV in 3 of 32. In tests, mostly of metals' grain boundaries, a new search in a cell of about twice the area changed the easiest direction's value by 0.15 eV on average (8% of the mean value), and by over 0.1 eV in 7 of 12, and the other direction's by 0.13 eV on average (6% of the mean value), and by over 0.1 eV in 3 of 11. One ordered boundary or interface at 0 K isn't a real one, which is more disordered and has many routes.", "lab_check": "This sort missed its lab check, of activation energies along wires' interfaces. Differences between liners or caps were off by 0.39 eV, or 128% of their measured size. Real liners and caps are often amorphous, and ours are crystals.", "clean_interface": {"method": "r²SCAN", "surface_cells_of_wire_and_partner": [13, 9], "angle_between_their_shortest_lattice_vectors_deg": 13.9, "wire_strain_percent": 0, "partner_principal_strains_percent": [-1.4, -1.4], "wire_thickness_A": 14.4, "partner_thickness_A": 10.3, "wire_atoms_in_a_full_layer": 13, "wire_atoms_added_at_the_interface": 0, "wires_outer_layers": [{"atoms": 13, "spacing_from_the_partners_first_layer_A": 2.2}], "pairs_across_the_interface": {"Cu-C": {"shortest_A": 2.81}, "Cu-Si": {"shortest_A": 2.33, "within_2.92_A": {"pairs_per_nm2": 26.4, "mean_A": 2.55}}}, "work_of_separation_J_m2": 3.3, "work_of_parting_one_layer_within_the_wire_J_m2": 2.95, "found_by": "learned potentials' searches over translations and the number of the wire's atoms, with the lowest forms relaxed in r²SCAN. The orientation and termination were chosen, and the interface was kept sharp."}, "in_the_perfect_crystal": [{"defect": "Nb on a site", "searched": {"PET-MAD": {"starts": 5, "forms": 1}, "r²SCAN": {"forms": 1}}, "forms": [{"form": "A", "Nb": {"neighbours_A": {"Cu": [2.59, 2.6, 2.6, 2.6, 2.6, 2.6, 2.6, 2.6, 2.6, 2.6, 2.6, 2.6]}, "next_atom_beyond_those_A": 3.57, "Voronoi_volume_A3": 12.4, "from_the_nearest_Cu_site_A": 0.0, "Bader_charge_e": 1.1, "moment_muB": 0.0}, "over_the_lowest_form_eV": {"r²SCAN": 0.0}}], "lowest_form_over_the_lowest_state_of_Nb_here_eV": {"r²SCAN": 0.0, "PBEsol": 0.0, "RPBE": 0.0}}, {"defect": "Nb in place of Cu, with one Cu vacancy", "searched": {"PET-MAD": {"starts": 20, "forms": 6, "paths": 27}, "r²SCAN": {"forms": 9, "paths": 2, "further_tops_looked_at": 2}}, "forms": [{"form": "A", "Nb": {"neighbours_A": {"Cu": [2.55, 2.55, 2.55, 2.55, 2.59, 2.59, 2.65, 2.65, 2.65, 2.65, 2.7]}, "next_atom_beyond_those_A": 3.37, "Voronoi_volume_A3": 13.7, "from_the_nearest_Cu_site_A": 0.19, "Bader_charge_e": 1.12, "moment_muB": 0.0}, "emptiest_Cu_site_before_it_was_emptied": {"neighbours_A": {"Cu": [2.53, 2.53, 2.53, 2.53, 2.53, 2.53, 2.53, 2.53, 2.53, 2.53, 2.53, 2.53]}, "next_atom_beyond_those_A": 3.58, "Voronoi_volume_A3": 11.4}, "nearest_atom_to_that_site_now_A": 2.34, "Nb_to_that_A": 2.34, "over_the_lowest_form_eV": {"r²SCAN": 0.0}}, {"form": "B", "Nb": {"neighbours_A": {"Cu": [2.59, 2.59, 2.59, 2.59, 2.6, 2.6, 2.6, 2.6, 2.6, 2.6, 2.61, 2.61]}, "next_atom_beyond_those_A": 3.55, "Voronoi_volume_A3": 12.4, "from_the_nearest_Cu_site_A": 0.02, "Bader_charge_e": 1.1, "moment_muB": 0.0}, "emptiest_Cu_site_before_it_was_emptied": {"neighbours_A": {"Cu": [2.53, 2.53, 2.53, 2.53, 2.53, 2.53, 2.53, 2.53, 2.53, 2.53, 2.53, 2.53]}, "next_atom_beyond_those_A": 3.58, "Voronoi_volume_A3": 11.4}, "nearest_atom_to_that_site_now_A": 2.45, "Nb_to_that_A": 4.36, "over_the_lowest_form_eV": {"r²SCAN": 0.03}}, {"form": "C", "Nb": {"neighbours_A": {"Cu": [2.59, 2.59, 2.6, 2.6, 2.6, 2.6, 2.6, 2.6, 2.6, 2.6, 2.6, 2.61]}, "next_atom_beyond_those_A": 3.56, "Voronoi_volume_A3": 12.4, "from_the_nearest_Cu_site_A": 0.01, "Bader_charge_e": 1.1, "moment_muB": 0.0}, "emptiest_Cu_site_before_it_was_emptied": {"neighbours_A": {"Cu": [2.53, 2.53, 2.53, 2.53, 2.53, 2.53, 2.53, 2.53, 2.53, 2.53, 2.53, 2.53]}, "next_atom_beyond_those_A": 3.58, "Voronoi_volume_A3": 11.4}, "nearest_atom_to_that_site_now_A": 2.48, "Nb_to_that_A": 6.68, "over_the_lowest_form_eV": {"r²SCAN": 0.04}}, {"form": "D", "Nb": {"neighbours_A": {"Cu": [2.59, 2.59, 2.59, 2.59, 2.6, 2.6, 2.6, 2.6, 2.6, 2.6, 2.62, 2.63]}, "next_atom_beyond_those_A": 3.55, "Voronoi_volume_A3": 12.4, "from_the_nearest_Cu_site_A": 0.03, "Bader_charge_e": 1.1, "moment_muB": 0.0}, "emptiest_Cu_site_before_it_was_emptied": {"neighbours_A": {"Cu": [2.53, 2.53, 2.53, 2.53, 2.53, 2.53, 2.53, 2.53, 2.53, 2.53, 2.53, 2.53]}, "next_atom_beyond_those_A": 3.58, "Voronoi_volume_A3": 11.4}, "nearest_atom_to_that_site_now_A": 2.4, "Nb_to_that_A": 5.03, "over_the_lowest_form_eV": {"r²SCAN": 0.06}}], "lowest_form_over_the_lowest_state_of_Nb_here_eV": {"r²SCAN": 1.08, "PBEsol": 1.19, "RPBE": 0.96}, "main_hops": [{"hop": 1, "between_forms": ["A", "A"], "atoms_that_move_A": [["Nb", 2.15]], "Nb_at_the_top": {"neighbours_A": {"Cu": [2.45, 2.45, 2.45, 2.45, 2.76, 2.77, 2.77, 2.77]}, "next_atom_beyond_those_A": 3.27, "Voronoi_volume_A3": 15.2, "Bader_charge_e": 1.15, "moment_muB": 0.0}, "top_over_its_two_ends_eV": {"r²SCAN": [0.59, 0.59]}, "top_over_the_lowest_form_eV": {"r²SCAN": 0.59}}, {"hop": 2, "between_forms": ["A", "B"], "atoms_that_move_A": [["Cu", 2.43]], "Cu_at_the_top": {"neighbours_A": {"Cu": [2.34, 2.34, 2.34, 2.34]}, "next_atom_beyond_those_A": 2.68, "Voronoi_volume_A3": 14.4, "Bader_charge_e": 0.05, "moment_muB": 0.0}, "top_over_its_two_ends_eV": {"r²SCAN": [0.7, 0.68]}, "top_over_the_lowest_form_eV": {"r²SCAN": 0.7}}], "lowest_route_in_any_direction": {"hops_in_a_repeat": 7, "repeat_A": 2.53, "highest_hop": 2, "migration_barrier_eV": {"r²SCAN": 0.7, "PBEsol": 0.71, "RPBE": 0.63}}}, {"defect": "Nb as an interstitial, or on a site beside an interstitial Cu atom", "not_calculated": "The learned potential put this defect's forms, and any routes that it found, over 1 eV above another's."}], "at_the_interface": [{"defect": "Nb on a site", "searched": {"PET-MAD": {"starts": 26, "forms": 10}, "r²SCAN": {"forms": 1}}, "forms": [{"form": "A", "Nb": {"height_A": -0.87, "neighbours_A": {"C": [2.53], "Cu": [2.57, 2.57, 2.6, 2.63, 2.63, 2.67, 2.71, 2.71, 2.76], "Si": [2.66, 2.67, 2.77]}, "next_atom_beyond_those_A": 3.66, "Voronoi_volume_A3": 13.0, "from_the_nearest_Cu_site_A": 0.33, "Bader_charge_e": 1.1, "moment_muB": 0.0}, "over_the_lowest_form_eV": {"r²SCAN": 0.0}}], "lowest_form_over_the_lowest_state_of_Nb_here_eV": {"r²SCAN": 0.0, "PBEsol": 0.0, "RPBE": 0.0}}, {"defect": "Nb in place of Cu, with one Cu vacancy", "searched": {"PET-MAD": {"starts": 240, "forms": 207, "paths": 172}, "r²SCAN": {"forms": 18, "paths": 12, "further_tops_looked_at": 5}}, "forms": [{"form": "A", "Nb": {"height_A": -0.89, "neighbours_A": {"Cu": [2.52, 2.54, 2.66, 2.68, 2.7, 2.75, 2.76, 2.8], "C": [2.54], "Si": [2.65, 2.71, 2.76]}, "next_atom_beyond_those_A": 3.46, "Voronoi_volume_A3": 14.7, "from_the_nearest_Cu_site_A": 0.36, "Bader_charge_e": 1.13, "moment_muB": 0.0}, "emptiest_Cu_site_before_it_was_emptied": {"height_A": -1.07, "neighbours_A": {"Cu": [2.47, 2.51, 2.51, 2.54, 2.55, 2.56, 2.57, 2.57, 2.58], "Si": [2.6, 2.74]}, "next_atom_beyond_those_A": 3.11, "Voronoi_volume_A3": 12.4}, "nearest_atom_to_that_site_now_A": 2.26, "Nb_to_that_A": 2.28, "over_the_lowest_form_eV": {"r²SCAN": 0.0}}, {"form": "B", "Nb": {"height_A": -0.87, "neighbours_A": {"C": [2.53], "Cu": [2.55, 2.59, 2.65, 2.66, 2.67, 2.7, 2.7, 2.72, 2.75], "Si": [2.64, 2.68, 2.79]}, "next_atom_beyond_those_A": 3.66, "Voronoi_volume_A3": 13.2, "from_the_nearest_Cu_site_A": 0.3, "Bader_charge_e": 1.11, "moment_muB": -0.0}, "emptiest_Cu_site_before_it_was_emptied": {"height_A": -1.07, "neighbours_A": {"Cu": [2.47, 2.51, 2.51, 2.54, 2.55, 2.56, 2.57, 2.57, 2.58], "Si": [2.6, 2.74]}, "next_atom_beyond_those_A": 3.11, "Voronoi_volume_A3": 12.4}, "nearest_atom_to_that_site_now_A": 2.17, "Nb_to_that_A": 4.66, "over_the_lowest_form_eV": {"r²SCAN": 0.05}}, {"form": "C", "Nb": {"height_A": -0.88, "neighbours_A": {"C": [2.53], "Cu": [2.55, 2.61, 2.64, 2.65, 2.68, 2.69, 2.69, 2.7, 2.77], "Si": [2.65, 2.67, 2.77]}, "next_atom_beyond_those_A": 3.6, "Voronoi_volume_A3": 13.2, "from_the_nearest_Cu_site_A": 0.35, "Bader_charge_e": 1.11, "moment_muB": -0.0}, "emptiest_Cu_site_before_it_was_emptied": {"height_A": -1.07, "neighbours_A": {"Cu": [2.47, 2.51, 2.51, 2.54, 2.55, 2.56, 2.57, 2.57, 2.58], "Si": [2.6, 2.74]}, "next_atom_beyond_those_A": 3.11, "Voronoi_volume_A3": 12.4}, "nearest_atom_to_that_site_now_A": 2.26, "Nb_to_that_A": 4.18, "over_the_lowest_form_eV": {"r²SCAN": 0.08}}, {"form": "D", "Nb": {"height_A": -0.94, "neighbours_A": {"Cu": [2.52, 2.54, 2.56, 2.59, 2.62, 2.7, 2.72, 2.77], "Si": [2.62, 2.67, 3.01], "C": [2.63]}, "next_atom_beyond_those_A": 3.47, "Voronoi_volume_A3": 13.9, "from_the_nearest_Cu_site_A": 0.7, "Bader_charge_e": 1.08, "moment_muB": -0.0}, "emptiest_Cu_site_before_it_was_emptied": {"height_A": -3.16, "neighbours_A": {"Cu": [2.53, 2.53, 2.53, 2.53, 2.53, 2.53, 2.54, 2.54, 2.54, 2.54, 2.54, 2.54]}, "next_atom_beyond_those_A": 3.57, "Voronoi_volume_A3": 11.5}, "nearest_atom_to_that_site_now_A": 2.0, "Nb_to_that_A": 2.68, "over_the_lowest_form_eV": {"r²SCAN": 0.99}}, {"form": "E", "Nb": {"height_A": -3.01, "neighbours_A": {"Cu": [2.54, 2.55, 2.57, 2.58, 2.59, 2.59, 2.64, 2.65, 2.66, 2.67, 2.7]}, "next_atom_beyond_those_A": 3.36, "Voronoi_volume_A3": 13.8, "from_the_nearest_Cu_site_A": 0.21, "Bader_charge_e": 1.13, "moment_muB": -0.0}, "emptiest_Cu_site_before_it_was_emptied": {"height_A": -1.07, "neighbours_A": {"Cu": [2.47, 2.51, 2.51, 2.54, 2.55, 2.56, 2.57, 2.57, 2.58], "Si": [2.6, 2.74]}, "next_atom_beyond_those_A": 3.11, "Voronoi_volume_A3": 12.4}, "nearest_atom_to_that_site_now_A": 2.34, "Nb_to_that_A": 2.34, "over_the_lowest_form_eV": {"r²SCAN": 1.05}}], "lowest_form_over_the_lowest_state_of_Nb_here_eV": {"r²SCAN": 0.83, "PBEsol": 0.96, "RPBE": 0.82}, "main_hops": [{"hop": 1, "between_forms": ["one that isn't listed", "one that isn't listed"], "atoms_that_move_A": [["Cu", 2.43]], "Cu_at_the_top": {"height_A": -2.09, "neighbours_A": {"Cu": [2.35, 2.4, 2.42, 2.44, 2.73, 2.75, 2.85], "Nb": [2.68]}, "next_atom_beyond_those_A": 3.11, "Voronoi_volume_A3": 15.2, "Bader_charge_e": 0.02, "moment_muB": 0.0}, "top_over_the_lowest_form_eV": {"r²SCAN": 1.7}}, {"hop": 2, "between_forms": ["E", "D"], "atoms_that_move_A": [["Nb", 2.49]], "Nb_at_the_top": {"height_A": -2.05, "neighbours_A": {"Cu": [2.46, 2.46, 2.48, 2.5, 2.74, 2.75, 2.79, 2.82, 2.91]}, "next_atom_beyond_those_A": 3.17, "Voronoi_volume_A3": 15.5, "Bader_charge_e": 1.14, "moment_muB": 0.0}, "top_over_its_two_ends_eV": {"r²SCAN": [0.7, 0.76]}, "top_over_the_lowest_form_eV": {"r²SCAN": 1.75}}, {"hop": 3, "between_forms": ["one that isn't listed", "one that isn't listed"], "atoms_that_move_A": [["Cu", 2.23]], "Cu_at_the_top": {"height_A": -1.18, "neighbours_A": {"Si": [2.3], "Cu": [2.31, 2.32, 2.37, 2.6, 2.7]}, "next_atom_beyond_those_A": 3.13, "Voronoi_volume_A3": 15.2, "Bader_charge_e": -0.1, "moment_muB": 0.0}, "top_over_the_lowest_form_eV": {"r²SCAN": 1.75}}, {"hop": 4, "between_forms": ["one that isn't listed", "one that isn't listed"], "atoms_that_move_A": [["Nb", 2.16]], "Nb_at_the_top": {"height_A": -2.94, "neighbours_A": {"Cu": [2.42, 2.48, 2.54, 2.55, 2.76, 2.79, 2.86, 2.95, 3.03]}, "next_atom_beyond_those_A": 3.11, "Voronoi_volume_A3": 15.7, "Bader_charge_e": 1.18, "moment_muB": 0.0}, "top_over_the_lowest_form_eV": {"r²SCAN": 1.75}}], "lowest_route_along_[-101]": {"highest_hop": 4, "migration_barrier_eV": {"r²SCAN": 1.75, "PBEsol": 1.77, "RPBE": 1.66}}, "lowest_route_along_[1-21]": {"highest_hop": 4, "migration_barrier_eV": {"r²SCAN": 1.75, "PBEsol": 1.77, "RPBE": 1.66}}}, {"defect": "Nb as an interstitial, or on a site beside an interstitial Cu atom", "not_calculated": "The learned potential put this defect's forms, and any routes that it found, over 1 eV above another's."}], "result": {"in the perfect crystal": {"carried_in_r²SCAN_by": "Nb in place of Cu, with one Cu vacancy", "activation_energy_eV": {"r²SCAN": 1.78, "PBEsol": 1.89, "RPBE": 1.59}}, "along [-101]": {"carried_in_r²SCAN_by": "Nb in place of Cu, with one Cu vacancy", "activation_energy_eV": {"r²SCAN": 2.58, "PBEsol": 2.74, "RPBE": 2.48}}, "along [1-21]": {"carried_in_r²SCAN_by": "Nb in place of Cu, with one Cu vacancy", "activation_energy_eV": {"r²SCAN": 2.58, "PBEsol": 2.74, "RPBE": 2.48}}, "segregation_energy_eV_negative_if_bound": {"r²SCAN": -1.22, "PBEsol": -1.18, "RPBE": -1.15}, "easiest_top_over_the_lowest_state_in_the_perfect_crystal_eV": {"r²SCAN": 1.37, "PBEsol": 1.56, "RPBE": 1.33}, "easiest_direction_less_the_perfect_crystal_eV": {"r²SCAN": 0.8, "PBEsol": 0.84, "RPBE": 0.89}, "agreement": "The methods agree on the sign. In r²SCAN, PBEsol and RPBE the activation energy is higher along the interface. They span 0.09 eV, or 10% of the largest.", "with_the_segregation_energy_counted": {"about": "That difference plus the segregation energy is the change in the activation energy of the flux of Nb, while it's dilute and in equilibrium with the perfect crystal. A strongly bound one soon fills its sites, and then gains less.", "easiest_direction_less_the_perfect_crystal_eV": {"r²SCAN": -0.41, "PBEsol": -0.34, "RPBE": -0.26}, "agreement": "The methods agree on the sign. In r²SCAN, PBEsol and RPBE that flux has a lower activation energy along the interface. They span 0.15 eV, or 37% of the largest."}, "log10_rates": {"about": "The common logarithm of (kT/h) exp(−E/kT), per second, with that activation energy as E. The prefactor is assumed, and entropies and correlation are left out, so it may be off by a few powers of ten.", "at_100_C": {"easiest direction": {"r²SCAN": -22.0, "PBEsol": -24.1, "RPBE": -20.6, "spread": 3.5}, "perfect crystal": {"r²SCAN": -11.2, "PBEsol": -12.6, "RPBE": -8.6, "spread": 4.0}}, "at_400_C": {"easiest direction": {"r²SCAN": -6.2, "PBEsol": -7.4, "RPBE": -5.4, "spread": 2.0}, "perfect crystal": {"r²SCAN": -0.2, "PBEsol": -1.0, "RPBE": 1.2, "spread": 2.2}}}}, "structures": {"of": "Nb in place of Cu, with one Cu vacancy, at the interface, relaxed in r²SCAN", "cell_A": [[8.8487, 2.1895, 0.0], [-6.3205, 6.5684, 0.0], [0.0, 0.0, 24.6907]], "interface_at_z_A": 12.35, "symbols": "Si Si Si Si Si Si Si Si Si C C C C C C C C C Cu Cu Cu Cu Cu Cu Cu Cu Cu Cu Cu Cu Cu Si Si Si Si Si Si Si Si Si C C C C C C C C C Si Si Si Si Si Si Si Si Si C C C C C C C C C Si Si Si Si Si Si Si Si Si C C C C C C C C C Cu Cu Cu Cu Cu Cu Cu Cu Cu Cu Cu Cu Cu Cu Cu Cu Cu Cu Cu Cu Cu Cu Cu Cu Cu Cu Cu Cu Cu Cu Cu Cu Cu Cu Cu Cu Cu Cu Cu Cu Cu Cu Cu Cu Cu Cu Cu Cu Cu Cu Cu Cu Cu Cu Cu Cu Cu Cu Cu Cu Cu Cu Cu Cu Cu Cu Cu Cu Cu Cu Cu Cu Cu Cu Cu Cu Nb", "lowest_form_A": [[-2.1, 2.19, 21.06], [-6.31, 6.56, 21.04], [0.85, 2.91, 21.06], [-4.21, 4.38, 21.06], [-3.35, 7.3, 21.06], [3.8, 3.65, 21.06], [-1.25, 5.11, 21.08], [5.92, 1.46, 21.06], [1.69, 5.83, 21.06], [-0.83, 3.4, 21.69], [1.28, 1.2, 21.67], [2.11, 4.13, 21.62], [-2.94, 5.59, 21.69], [4.23, 1.94, 21.62], [5.06, 4.87, 21.62], [0.01, 6.33, 21.69], [7.19, 2.69, 21.67], [2.94, 7.06, 21.67], [5.03, 4.46, 23.58], [3.69, 6.58, 23.55], [-6.31, 6.56, 23.5], [-1.25, 2.24, 23.5], [-2.57, 4.43, 23.49], [-3.74, 6.54, 23.5], [1.32, 2.08, 23.55], [-0.01, 4.31, 23.49], [-1.18, 6.58, 23.49], [3.9, 2.17, 23.58], [2.48, 4.3, 23.58], [1.23, 6.54, 23.5], [6.4, 2.28, 23.55], [2.88, 0.68, 13.45], [-1.27, 5.06, 13.41], [-0.4, 8.02, 13.44], [0.82, 2.91, 13.46], [1.67, 5.83, 13.43], [-6.35, 6.55, 13.46], [3.75, 3.71, 13.48], [-4.22, 4.37, 13.45], [6.73, 4.35, 13.47], [4.18, 1.94, 13.99], [-0.03, 6.31, 14.07], [7.15, 2.66, 14.14], [2.07, 4.14, 14.14], [2.93, 7.04, 14.11], [1.23, 1.2, 14.12], [5.05, 4.87, 14.13], [-2.95, 5.58, 14.11], [-0.86, 3.38, 14.13], [-2.96, 5.58, 16.0], [-0.85, 3.39, 16.02], [-0.01, 6.31, 15.98], [1.25, 1.2, 16.0], [2.09, 4.14, 16.02], [2.94, 7.04, 16.0], [4.2, 1.94, 15.96], [5.05, 4.86, 16.02], [7.16, 2.66, 16.02], [-1.7, 6.81, 16.61], [0.41, 4.62, 16.64], [1.25, 7.52, 16.62], [2.52, 2.42, 16.61], [3.36, 5.35, 16.64], [-4.64, 6.07, 16.63], [5.46, 3.15, 16.61], [-2.54, 3.89, 16.65], [-0.43, 1.69, 16.64], [-2.53, 3.89, 18.54], [-0.42, 1.7, 18.53], [0.42, 4.62, 18.54], [-4.64, 6.07, 18.52], [2.53, 2.42, 18.52], [3.37, 5.35, 18.53], [-1.68, 6.81, 18.52], [5.47, 3.15, 18.52], [1.26, 7.53, 18.52], [-1.27, 5.11, 19.16], [0.84, 2.91, 19.15], [1.68, 5.84, 19.15], [-3.37, 7.29, 19.15], [3.79, 3.64, 19.14], [-4.22, 4.38, 19.16], [-0.42, 8.02, 19.15], [-2.1, 2.18, 19.15], [-6.32, 6.56, 19.14], [6.35, 3.67, 0.91], [5.08, 5.87, 0.91], [-5.02, 5.86, 0.9], [0.02, 1.46, 0.91], [-1.25, 3.66, 0.88], [-2.48, 5.86, 0.88], [2.58, 1.47, 0.91], [1.28, 3.63, 0.9], [0.04, 5.82, 0.88], [5.12, 1.47, 0.9], [3.83, 3.66, 0.92], [2.55, 5.83, 0.91], [1.31, 8.02, 0.9], [7.64, 2.94, 2.98], [-2.47, 2.94, 2.96], [-3.73, 5.14, 2.96], [1.33, 0.75, 2.97], [0.05, 2.94, 2.96], [-1.2, 5.12, 2.96], [-2.45, 7.32, 2.96], [2.59, 2.93, 2.98], [1.32, 5.12, 2.98], [0.08, 7.31, 2.97], [5.12, 2.94, 2.98], [3.85, 5.13, 2.98], [2.59, 7.32, 2.97], [-2.44, 4.4, 5.03], [-3.69, 6.6, 5.02], [1.35, 2.21, 5.03], [0.09, 4.41, 5.04], [-1.16, 6.59, 5.04], [3.89, 2.21, 5.03], [2.62, 4.4, 5.04], [1.36, 6.59, 5.05], [6.41, 2.21, 5.04], [5.14, 4.41, 5.03], [3.88, 6.6, 5.03], [-6.23, 6.6, 5.03], [-1.17, 2.22, 5.03], [-1.15, 3.69, 7.11], [-2.4, 5.87, 7.08], [2.65, 1.5, 7.07], [1.39, 3.67, 7.11], [0.13, 5.88, 7.14], [5.18, 1.49, 7.11], [3.92, 3.67, 7.1], [2.65, 5.86, 7.1], [1.38, 8.06, 7.1], [6.44, 3.7, 7.09], [5.17, 5.87, 7.1], [-4.93, 5.88, 7.07], [0.11, 1.5, 7.09], [0.13, 2.98, 9.16], [-1.11, 5.18, 9.2], [-2.38, 7.31, 9.14], [2.71, 2.94, 9.19], [1.42, 5.13, 9.18], [0.13, 7.35, 9.24], [5.23, 2.95, 9.2], [3.95, 5.11, 9.17], [2.68, 7.33, 9.12], [7.73, 2.98, 9.13], [-2.39, 2.98, 9.17], [-3.64, 5.15, 9.13], [1.41, 0.79, 9.12], [1.37, 2.29, 11.23], [0.15, 4.49, 11.3], [2.72, 4.4, 11.31], [1.49, 6.59, 11.2], [6.63, 2.24, 11.29], [5.28, 4.47, 11.36], [4.01, 6.6, 11.18], [-6.14, 6.62, 11.14], [-1.12, 2.29, 11.24], [-2.3, 4.56, 11.26], [-3.69, 6.59, 11.16], [4.1, 2.04, 11.45]], "top_of_the_easiest_route_A": [[-2.1, 2.19, 21.06], [-6.31, 6.56, 21.04], [0.85, 2.91, 21.06], [-4.21, 4.38, 21.06], [-3.35, 7.3, 21.06], [3.8, 3.65, 21.06], [-1.25, 5.11, 21.08], [5.92, 1.46, 21.06], [1.69, 5.83, 21.06], [-0.83, 3.4, 21.69], [1.28, 1.2, 21.67], [2.11, 4.13, 21.62], [-2.94, 5.59, 21.69], [4.23, 1.94, 21.62], [5.06, 4.87, 21.62], [0.01, 6.33, 21.69], [7.19, 2.69, 21.67], [2.94, 7.06, 21.67], [5.03, 4.46, 23.58], [3.69, 6.58, 23.55], [-6.31, 6.56, 23.5], [-1.25, 2.24, 23.5], [-2.57, 4.43, 23.49], [-3.74, 6.54, 23.5], [1.32, 2.08, 23.55], [-0.01, 4.31, 23.49], [-1.18, 6.58, 23.49], [3.9, 2.17, 23.58], [2.48, 4.3, 23.58], [1.23, 6.54, 23.5], [6.4, 2.28, 23.55], [2.89, 0.7, 13.49], [-1.27, 5.12, 13.42], [-0.41, 8.01, 13.46], [0.83, 2.95, 13.42], [1.69, 5.86, 13.43], [-6.34, 6.58, 13.43], [3.78, 3.71, 13.55], [-4.2, 4.4, 13.44], [6.75, 4.39, 13.44], [4.2, 1.95, 14.08], [0.0, 6.32, 14.11], [7.15, 2.68, 14.1], [2.09, 4.16, 14.12], [2.95, 7.07, 14.1], [1.23, 1.24, 14.1], [5.07, 4.89, 14.13], [-2.95, 5.6, 14.13], [-0.85, 3.42, 14.11], [-2.95, 5.6, 16.02], [-0.85, 3.42, 16.0], [0.0, 6.33, 16.0], [1.25, 1.23, 16.0], [2.1, 4.15, 16.02], [2.95, 7.07, 16.0], [4.2, 1.95, 16.01], [5.06, 4.88, 16.02], [7.16, 2.68, 16.0], [-1.68, 6.82, 16.63], [0.42, 4.63, 16.64], [1.26, 7.55, 16.63], [2.52, 2.44, 16.63], [3.37, 5.36, 16.63], [-4.64, 6.1, 16.63], [5.47, 3.17, 16.63], [-2.53, 3.9, 16.65], [-0.43, 1.71, 16.63], [-2.53, 3.9, 18.54], [-0.42, 1.71, 18.52], [0.42, 4.62, 18.54], [-4.63, 6.09, 18.52], [2.53, 2.43, 18.53], [3.37, 5.36, 18.53], [-1.68, 6.82, 18.54], [5.48, 3.16, 18.53], [1.27, 7.54, 18.52], [-1.26, 5.11, 19.17], [0.84, 2.91, 19.15], [1.68, 5.84, 19.15], [-3.37, 7.3, 19.15], [3.8, 3.65, 19.14], [-4.22, 4.39, 19.15], [-0.41, 8.03, 19.15], [-2.1, 2.19, 19.15], [-6.32, 6.57, 19.14], [6.34, 3.64, 0.91], [5.07, 5.85, 0.9], [-5.03, 5.84, 0.9], [0.01, 1.44, 0.9], [-1.26, 3.63, 0.87], [-2.49, 5.84, 0.87], [2.57, 1.44, 0.91], [1.27, 3.6, 0.91], [0.03, 5.8, 0.87], [5.11, 1.44, 0.9], [3.82, 3.63, 0.92], [2.54, 5.8, 0.91], [1.3, 8.0, 0.9], [7.63, 2.88, 2.97], [-2.48, 2.89, 2.95], [-3.74, 5.09, 2.95], [1.31, 0.7, 2.97], [0.04, 2.88, 2.98], [-1.22, 5.07, 2.94], [-2.47, 7.27, 2.96], [2.57, 2.88, 2.98], [1.3, 5.07, 2.96], [0.06, 7.26, 2.95], [5.1, 2.88, 2.97], [3.83, 5.08, 2.96], [2.57, 7.26, 2.96], [-2.46, 4.32, 5.0], [-3.72, 6.53, 5.02], [1.33, 2.13, 5.05], [0.06, 4.32, 5.04], [-1.18, 6.52, 5.01], [3.86, 2.15, 5.03], [2.57, 4.34, 5.0], [1.32, 6.51, 5.02], [6.38, 2.14, 5.02], [5.12, 4.34, 4.99], [3.86, 6.52, 5.01], [-6.26, 6.52, 5.02], [-1.21, 2.13, 5.04], [-1.18, 3.53, 7.11], [-2.42, 5.72, 7.02], [2.67, 1.43, 7.13], [1.37, 3.56, 7.12], [0.09, 5.75, 7.11], [5.13, 1.42, 7.12], [3.85, 3.65, 7.03], [2.59, 5.8, 7.07], [1.33, 7.96, 7.06], [6.34, 3.57, 7.11], [5.14, 5.78, 7.06], [-4.95, 5.8, 7.06], [0.08, 1.37, 7.09], [0.14, 2.77, 9.16], [-1.07, 4.89, 9.18], [-2.32, 6.91, 9.07], [1.44, 4.93, 9.17], [0.12, 7.2, 9.13], [3.87, 5.19, 9.13], [2.62, 7.3, 9.09], [7.61, 2.85, 9.11], [-2.5, 2.78, 9.17], [-3.68, 5.02, 9.12], [1.46, 0.71, 9.12], [1.49, 2.23, 11.14], [0.18, 4.29, 11.29], [-1.08, 6.46, 11.24], [4.03, 2.07, 11.86], [2.76, 4.35, 11.29], [1.47, 6.48, 11.15], [6.42, 2.08, 11.15], [5.23, 4.32, 11.32], [4.0, 6.58, 11.19], [-6.19, 6.56, 11.1], [-1.15, 2.12, 11.21], [-2.38, 4.35, 11.27], [-3.62, 6.62, 11.17], [4.02, 2.73, 9.41]]}, "run_times": ["search for forms and paths on the learned potential PET-MAD, 14 runs (107 to 163 atoms): 1 to 3,282 s each on 8 vCPUs (AMD EPYC, AMD EPYC 9755, Intel Xeon).", "search for forms and paths on the learned potential PET-MAD, 2 runs (162 to 164 atoms): 2,169 to 14,611 s each on 16 vCPUs (AMD EPYC 9755).", "force constants on the learned potential PET-MAD, from which DFT's optimiser starts, 14 runs (162 to 163 atoms): 66 to 221 s each on 8 vCPUs (AMD EPYC 9755).", "r²SCAN relaxations of forms, paths and saddles in the DFT code, 16 runs (162 to 163 atoms): 19 to 202 s each on one H100.", "r²SCAN single point, with a search for lower electronic states, in the DFT code, 17 runs (107 to 163 atoms): 27 to 99 s each on one H100.", "PBEsol stresses of the perfect crystal, for its lattice, in the DFT code (1 atoms): 4 s on 16 vCPUs (AMD EPYC).", "PBEsol single point, with a search for lower electronic states, in the DFT code, 9 runs (107 to 163 atoms): 23 to 46 s each on one H100.", "RPBE stresses of the perfect crystal, for its lattice, in the DFT code (1 atoms): 5 s on 16 vCPUs (AMD EPYC).", "RPBE single point, with a search for lower electronic states, in the DFT code, 9 runs (107 to 163 atoms): 23 to 37 s each on one H100.", "r²SCAN single point, with a search for lower electronic states, in the DFT code (163 atoms): 45 s on one H200.", "PBEsol single point, with a search for lower electronic states, in the DFT code (163 atoms): 28 s on one H200.", "RPBE single point, with a search for lower electronic states, in the DFT code (163 atoms): 33 s on one H200.", "r²SCAN relaxations of forms, paths and saddles in the DFT code, 13 runs (107 to 108 atoms): 287 to 1,207 s each on 8 vCPUs (AMD EPYC 9755).", "r²SCAN single point, with a search for lower electronic states, in the DFT code (108 atoms): 371 s on 16 vCPUs (AMD EPYC).", "PBEsol single point, with a search for lower electronic states, in the DFT code (108 atoms): 364 s on 8 vCPUs (AMD EPYC).", "RPBE single point, with a search for lower electronic states, in the DFT code (108 atoms): 389 s on 8 vCPUs (AMD EPYC)."]}